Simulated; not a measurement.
{"material": "amorphous Si₈₂Ti₁₂Na₆ oxide", "family": "silicate glasses and oxynitrides", "design": {"base": "Si", "second": "Ti", "second_percent": 12, "third": "Na", "third_percent": 6, "fourth": null, "fourth_percent": 0, "nitrogen": 0}, "nominal_atomic_percent": {"Na": 2.06, "O": 65.64, "Si": 28.18, "Ti": 4.12}, "method": "One cell of this glass, which learned potentials quenched from the melt and DFT then relaxed. One cell's values scatter about the glass's. Springs kept the hot anions from pairing. So fast a quench leaves more disorder than a real glass has, and the composition may really crystallise or unmix. VASP then calculated the cells in r²SCAN+rVV10 at one k-point, without spin. A cell counts as relaxed if no force is over 0.15 eV/Å. A learned potential proposes how the ions follow a strain or a field, and directions in which it slides are pinned. That can leave one cell's modulus a fifth too high. The moduli are Voigt's averages, an upper bound. Neighbours are counted within 1.32 times the cation's usual distance to its three nearest anions, and their means are over the cations. The mean bond length averages each kind of bond's median. The formation energy is from the elements' crystals and molecules, whose runs had their own cutoff and k-meshes, with no correction. The electrons' responses are plain r²SCAN's. The spectrum is of independent electrons on a finer mesh, with the empty bands raised by HSE06's shift. Tauc's line is fitted where α is 30,000 to 100,000 per cm, and no gap is given where it ends well below the cells' lowest transitions. The index is at 633 nm, from ε∞ in a finite field, with that spectrum's dispersion.", "check_against_measurements": {"summary": "Against measurements on dense films and bulk glasses of oxides and oxynitrides, this method's mean error, and its root-mean-square error in a change, were: density 1% low and 5% (45 cases); Young's modulus 18% low and 21% (29 cases); index 1% high and 3% (34 cases); dielectric constant κ 3% low and 37% (76 cases); Tauc gap 13% low and 23% (31 cases, and 1 with no value). Over amorphous materials of all sorts, they were 1% high and 2% for 50 bond lengths, and 1% high and 13% for 53 coordination numbers. No formation energy or thermal conductivity was compared.", "properties": {"density": {"bar": "met", "least_change_taken_as_resolved": "12%"}, "Young's modulus": {"bar": "missed, with an error in a change of 21% (23% among films), against a bar of 11% and 64% for predicting no change", "least_change_taken_as_resolved": "26%"}, "refractive index": {"bar": "missed, with an error in a change of 4.1% among films, against a bar of 3.5% and 19% for predicting no change", "least_change_taken_as_resolved": "7%"}, "dielectric constant κ": {"bar": "missed, with an error in a change of 37% (45% among films), against a bar of 15% and 90% for predicting no change", "least_change_taken_as_resolved": "45%"}, "Tauc gap": {"bar": "missed, with an error in a change of 23%, against a bar of 9% and 39% for predicting no change", "least_change_taken_as_resolved": "26%"}, "mean bond length": {"bar": "missed, with an error in a change of 2.7% among films, against a bar of 2% and 22% for predicting no change", "least_change_taken_as_resolved": "4%"}, "mean coordination number": {"bar": "missed, with an error in a change of 13% (15% among films), against a bar of 10% and 69% for predicting no change", "least_change_taken_as_resolved": "17%"}}}, "atoms_in_the_cell": {"Na": 2, "O": 65, "Si": 28, "Ti": 4}, "density_g_per_cm3": 2.341, "youngs_modulus_gpa": 68.74, "mean_coordination": 4.235, "mean_bond_length_angstrom": 1.726, "formation_energy_ev_per_atom": -2.995, "static_dielectric_constant": 5.05, "refractive_index": 1.541, "tauc_gap_ev": 5.047, "bulk_modulus_gpa": 42.495, "shear_modulus_gpa": 27.934, "electronic_dielectric_constant": 2.333, "hse06_gap_between_levels_at_gamma_ev": 5.188, "failures": [], "structure_from_the_learned_potential": {"cubic_cell_side_angstrom": 11.337, "positions_angstrom": {"Na": [[4.492, 4.644, 9.278], [3.901, 2.741, 4.343]], "O": [[7.329, 10.437, 4.742], [8.077, 7.274, 7.208], [4.257, 9.899, 0.76], [3.793, 7.028, 5.427], [11.191, 4.032, 10.134], [2.223, 3.051, 6.163], [6.694, 3.006, 10.514], [9.002, 0.653, 5.946], [11.091, 11.265, 1.231], [7.224, 1.359, 3.569], [1.06, 9.467, 8.569], [10.513, 10.65, 10.221], [0.159, 7.701, 5.02], [0.332, 1.25, 5.829], [1.431, 5.425, 5.471], [7.913, 9.918, 7.252], [3.632, 0.98, 9.991], [6.756, 5.452, 5.9], [0.931, 4.711, 7.911], [5.373, 6.862, 7.561], [5.3, 2.376, 8.525], [0.634, 6.309, 1.009], [6.754, 9.871, 11.317], [4.222, 3.319, 0.096], [3.318, 5.686, 1.174], [9.428, 6.43, 1.855], [7.578, 7.411, 0.402], [3.406, 5.153, 7.222], [6.283, 4.962, 0.869], [8.794, 4.357, 10.992], [10.063, 1.916, 11.177], [2.558, 7.911, 0.111], [2.284, 3.17, 9.452], [3.459, 9.493, 9.587], [7.64, 8.242, 2.943], [9.892, 8.764, 8.504], [4.197, 4.917, 3.417], [11.173, 5.499, 3.469], [2.009, 5.628, 10.214], [7.534, 3.126, 6.952], [4.938, 7.78, 2.899], [2.814, 7.585, 7.885], [6.356, 7.976, 5.389], [5.392, 2.926, 2.553], [7.417, 3.775, 4.158], [5.16, 7.848, 10.72], [6.461, 0.682, 6.781], [10.626, 11.271, 7.825], [3.233, 9.968, 7.004], [11.259, 9.49, 3.075], [1.917, 1.089, 7.943], [9.027, 10.995, 2.749], [1.932, 9.691, 4.745], [2.927, 0.671, 5.468], [6.294, 10.52, 2.447], [5.449, 3.026, 5.884], [1.989, 6.95, 3.36], [7.364, 8.406, 9.325], [4.58, 9.982, 4.633], [7.865, 3.044, 1.639], [10.761, 10.111, 5.527], [5.679, 0.842, 0.479], [1.079, 1.057, 10.484], [10.694, 4.062, 1.377], [9.542, 8.969, 1.208]], "Si": [[1.97, 4.566, 6.691], [7.552, 11.18, 3.297], [7.394, 3.878, 0.308], [8.522, 7.764, 1.676], [6.144, 2.224, 7.199], [2.245, 1.534, 9.479], [0.398, 9.244, 4.584], [2.619, 9.16, 8.255], [6.859, 3.893, 5.656], [6.715, 8.345, 10.776], [3.252, 10.361, 5.418], [10.891, 10.009, 8.79], [6.662, 6.902, 6.53], [1.846, 1.484, 6.388], [3.836, 8.777, 10.987], [0.834, 6.399, 4.34], [6.949, 2.808, 2.939], [10.805, 5.595, 1.9], [10.234, 10.162, 2.039], [2.114, 6.365, 0.349], [7.658, 11.107, 6.217], [5.689, 10.653, 0.899], [10.166, 3.542, 11.271], [8.346, 8.605, 8.087], [10.52, 0.188, 6.249], [11.007, 0.587, 11.097], [1.242, 4.409, 9.473], [3.846, 6.723, 6.99]], "Ti": [[3.747, 6.606, 3.629], [5.111, 2.009, 10.512], [6.012, 8.828, 3.866], [4.68, 4.393, 1.534]]}}, "structure_relaxed_by_dft": {"cubic_cell_side_angstrom": 11.355, "positions_angstrom": {"Na": [[4.481, 4.628, 9.313], [3.882, 2.757, 4.321]], "O": [[7.335, 10.458, 4.746], [8.083, 7.279, 7.228], [4.254, 9.915, 0.769], [3.795, 7.047, 5.439], [11.22, 4.031, 10.161], [2.238, 3.054, 6.177], [6.724, 2.968, 10.525], [9.019, 0.651, 5.948], [11.112, 11.281, 1.238], [7.225, 1.36, 3.559], [1.062, 9.491, 8.572], [10.541, 10.663, 10.241], [0.176, 7.712, 5.033], [0.343, 1.248, 5.858], [1.445, 5.424, 5.47], [7.929, 9.926, 7.25], [3.646, 0.977, 10.021], [6.743, 5.452, 5.922], [0.938, 4.706, 7.92], [5.379, 6.892, 7.569], [5.289, 2.386, 8.532], [0.635, 6.317, 1.011], [6.745, 9.901, 11.333], [4.254, 3.329, 0.079], [3.316, 5.676, 1.154], [9.436, 6.446, 1.856], [7.592, 7.441, 0.394], [3.416, 5.166, 7.237], [6.291, 4.959, 0.838], [8.808, 4.347, 10.999], [10.087, 1.914, 11.199], [2.562, 7.92, 0.114], [2.293, 3.174, 9.479], [3.458, 9.51, 9.605], [7.647, 8.269, 2.94], [9.905, 8.781, 8.519], [4.216, 4.94, 3.415], [11.195, 5.52, 3.469], [2.006, 5.64, 10.223], [7.533, 3.118, 6.955], [4.948, 7.796, 2.89], [2.812, 7.599, 7.898], [6.378, 7.976, 5.381], [5.404, 2.952, 2.546], [7.419, 3.783, 4.166], [5.165, 7.869, 10.738], [6.471, 0.676, 6.792], [10.628, 11.295, 7.849], [3.25, 9.98, 7.017], [11.27, 9.508, 3.097], [1.937, 1.089, 7.964], [9.037, 11.009, 2.756], [1.942, 9.707, 4.76], [2.944, 0.669, 5.486], [6.297, 10.531, 2.456], [5.445, 3.018, 5.881], [2.003, 6.953, 3.359], [7.367, 8.446, 9.335], [4.594, 9.992, 4.639], [7.879, 3.055, 1.644], [10.791, 10.125, 5.56], [5.67, 0.858, 0.522], [1.091, 1.056, 10.509], [10.701, 4.074, 1.379], [9.56, 8.986, 1.215]], "Si": [[1.981, 4.572, 6.7], [7.559, 11.197, 3.3], [7.407, 3.865, 0.298], [8.532, 7.784, 1.675], [6.137, 2.219, 7.205], [2.257, 1.536, 9.501], [0.406, 9.261, 4.605], [2.623, 9.178, 8.267], [6.858, 3.896, 5.666], [6.72, 8.374, 10.786], [3.265, 10.376, 5.431], [10.908, 10.024, 8.804], [6.67, 6.913, 6.538], [1.862, 1.485, 6.406], [3.837, 8.795, 11.006], [0.847, 6.409, 4.347], [6.959, 2.816, 2.943], [10.815, 5.612, 1.901], [10.252, 10.179, 2.051], [2.111, 6.375, 0.343], [7.673, 11.121, 6.223], [5.685, 10.676, 0.912], [10.185, 3.541, 11.288], [8.359, 8.618, 8.096], [10.538, 0.191, 6.27], [11.032, 0.584, 11.118], [1.245, 4.413, 9.485], [3.85, 6.74, 7.005]], "Ti": [[3.764, 6.628, 3.643], [5.125, 1.999, 10.533], [6.018, 8.841, 3.867], [4.689, 4.41, 1.522]]}}, "run_times": ["melt and quench on the learned potential PET-MAD-S 1.6 (with VASP's single points, to correct its pressure), 6 runs (99 atoms): 5,600 to 7,815 s each on 4 vCPUs (AMD EPYC).", "r²SCAN+rVV10 relaxation in VASP, 6 runs (99 atoms): 497 to 1,166 s each on 16 vCPUs (AMD EPYC, Intel Xeon).", "r²SCAN response to a field in VASP, 4 runs (99 atoms): 1,137 to 2,164 s each on 16 vCPUs (AMD EPYC, Intel Xeon).", "r²SCAN response to a field in VASP (again, by damped steps, as the Born charges had missed their sum rule), 2 runs (99 atoms): 1,230 to 1,497 s each on 16 vCPUs (Intel Xeon).", "r²SCAN+rVV10 force constants in VASP, 4 runs (99 atoms): 838 to 1,392 s each on 16 vCPUs (AMD EPYC, Intel Xeon).", "r²SCAN+rVV10 elastic constants in VASP, 6 runs (99 atoms): 1,364 to 3,191 s each on 16 vCPUs (AMD EPYC, Intel Xeon).", "HSE06 levels in VASP, 4 runs (99 atoms): 150 to 216 s each on 16 vCPUs (AMD EPYC).", "r²SCAN optical spectrum in VASP, 4 runs (99 atoms): 341 to 1,078 s each on 16 vCPUs (AMD EPYC, Intel Xeon)."]}